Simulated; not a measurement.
{"fragment": "Ni(CH3CH(CH2)NC(CH3)NCH(CH3)CH3)", "formula": "NiC8H16N2", "face": "NiSi(010)", "about": "Part of a network of reactions for the thermal atomic layer deposition of NiSi on itself. The slab was cut from the crystal at rev-vdW-DF2's lattice (a = 5.156, b = 3.364, c = 5.600 Å), and is 6.7 Å thick, with its lowest 40% of atoms held and Ni and Si outermost. In rev-vdW-DF2 its surface energy is 16% above that of the lowest face that was tried, (111), at chemical potentials midway between those of the film's equilibria with its two neighbouring solids. In rev-vdW-DF2's tests of this slab with Cl, CO and an adatom, a finer k-mesh than the energies' moved an energy of adsorption by up to 0.01 eV (0.9%), a wider cell (where the site was the same) by 0.05 eV (3.9%), and more held layers by 0.03 eV (2.3%), where the percentages are of those energies' mean size. Large adsorbates in the wide cell also shift the top atoms sideways, by up to 0.5 Å, which those tests don't cover. ", "method": "Plane-wave PAW DFT. rev-vdW-DF2 made the structures and vibrations, from starts that learned potentials proposed, and r²SCAN+rVV10, optB88-vdW and RPBE are single points on those structures. optB88-vdW is close kin to rev-vdW-DF2, so their agreement shows little, and RPBE has no dispersion, so it binds large fragments too weakly. A star marks what is adsorbed. Each fragment is alone in its cell on a clean face, where a film that grows is crowded and rough. Energies are electronic, with no zero-point energy unless they say so. The slab is Ni60Si60, with its lowest 48 atoms held, in a cell of 1.73 nm² by 25 Å, with a dipole correction. Its k-mesh is 2×2 shifted for structures and 3×3 shifted for energies, which are extrapolated from a Gaussian smearing of 0.2 eV. Each energy had a search for lower electronic states. rev-vdW-DF2's also tested for a magnet, and the other methods have spin only where it found one. Free molecules and solids were relaxed in rev-vdW-DF2 too, in cells and meshes of their own, and each method has one cutoff for them and the slab. Atoms count as bonded within 1.22 times the sum of their covalent radii plus 0.1 Å, and hollows of different stacking aren't told apart. Wavenumbers are with the slab held still, so by the reduced mass the stretch of a bond to one of its atoms is too low, by up to about half where that atom is much the lighter.", "search": "The learned potential PET-MAD relaxed 112 starts, which were made by docking it at random sites. It then tried 96 changes to the lowest. Another learned potential relaxed 144 more starts. DFT relaxed 5 of the proposed structures. Its state came from none of those searches' starts, but from a second search or a saddle's descent.", "known_errors": ["Against 9 binding energies of H, O and small molecules on Ru, Rh and Ir, derived from measurements, the mean absolute error was 0.33 eV (29% of the mean size) in rev-vdW-DF2, 0.49 (43%) in r²SCAN+rVV10, 0.33 (29%) in optB88-vdW and 0.29 (25%) in RPBE. In rev-vdW-DF2, all of them were too strong. RPBE's error is mostly that of NH₃ and two alkanes, which it binds too weakly or not at all. In rev-vdW-DF2, 7 differences between them of over 0.2 eV (0.61 on average) were 25% off, and 100% had the right sign. So rev-vdW-DF2 missed our pass mark (0.2 eV and 25%, with differences under 50% off and 85% right in sign). Trends between faces are barely tested. No measured case had a halogen, a precursor or a large ligand, or was on Mo or a compound.", "In all 26 whole reactions that were checked against tabulated enthalpies (of metal halides, carbonyls and RuO₄), all four methods put the way from the gaseous precursor to the film too far uphill, by a mean 1.6 to 1.9 eV a molecule (47% to 57% of the mean size). Their spread doesn't show this error, and how it's shared among the steps is unknown.", "A random 75 early fragments were searched again, about three times as hard and from another seed. In rev-vdW-DF2 that found a state over 0.1 eV lower (3% of a mean formation energy) in 6 of them, by at most 0.8 eV. The larger ones among them had had about 50 to 65 starts on PET-MAD, where later ones have 112."], "first_starts_that_became_something_else_on_PET-MAD": {"Ni* + CH3CH(CH2)NC(CH3)NCH(CH3)CH3*": 3, "Ni(cyclo[C(CH3)N(CH(CH3)2)CH2CH(CH3)N])*": 1, "Ni(cyclo[CH(CH3)CH2N(C(CH3)(NCH(CH3)2))])*": 1}, "formation_energy_eV": {"reaction": "Ni(solid) + 8 CH4(g) + 2 NH3(g) → Ni(CH3CH(CH2)NC(CH3)NCH(CH3)CH3)* + 11 H2(g)", "rev-vdW-DF2": 3.99, "r²SCAN+rVV10": 4.51, "optB88-vdW": 3.91, "RPBE": 7.32, "range": "3.41 eV, 69% of their mean size (0.60 eV without RPBE)", "signs": "agree"}, "in_rev-vdW-DF2": {"bonded": "Ni to 3 Ni and 3 Si; C to 1 Si; N to 1 Si; N to 1 Ni", "bonds_to_the_slab_Å": {"Ni1–Si(s)": [2.22, 2.23, 2.36], "Ni1–Ni(s)": [2.41, 2.58, 2.61], "C2–Si(s)": [1.93], "N11–Si(s)": [1.84], "N17–Ni(s)": [2.09]}, "own_bonds_Å": {"C2–C5": 1.54, "C5–C7": 1.53, "C5–N11": 1.5, "N11–C12": 1.36, "C12–C13": 1.51, "Ni1–N17": 2.09, "C12–N17": 1.35, "N17–C18": 1.51, "C18–C20": 1.53, "C18–C24": 1.53}, "bader_charge_e": -1.44, "bader_charges_e": {"Ni1": -0.14, "C2": -0.63, "C5": 0.33, "C7": 0.01, "N11": -1.38, "C12": 0.95, "C13": 0.02, "N17": -1.07, "C18": 0.3, "C20": 0.02, "C24": 0.01}, "work_function_eV": {"clean": 5.02, "with_it": 3.91}, "d_band_centre_of_the_bonded_atoms_when_clean_eV": -2.11, "largest_move_of_a_slab_atom_Å": 0.38, "poses_and_their_eV_above_it_on_the_structures_mesh": [["Ni to 3 Ni and 3 Si; C to 1 Si; N to 1 Si; N to 1 Ni", 0.0], ["Ni to 3 Ni and 4 Si; C to 1 Si; N to 1 Si", 0.16], ["Ni to 3 Ni and 4 Si; C to 1 Si; N to 1 Si (×2)", 0.18], ["Ni to 3 Ni and 3 Si; C to 1 Si; N to 1 Si", 0.22]], "structure_Å": "Ni1 0.00 0.00 0.51; C2 4.45 3.30 1.80; H3 3.90 4.25 1.67; H4 5.29 3.52 2.49; C5 3.54 2.28 2.50; H6 3.35 2.70 3.50; C7 4.22 0.92 2.67; H8 5.21 1.04 3.14; H9 4.35 0.42 1.69; H10 3.62 0.22 3.27; N11 2.20 2.13 1.84; C12 1.14 1.75 2.60; C13 1.31 1.72 4.10; H14 0.42 1.36 4.60; H15 1.53 2.74 4.47; H16 2.15 1.07 4.39; N17 -0.04 1.46 2.01; C18 -1.30 1.31 2.84; H19 -2.07 1.20 2.05; C20 -1.68 2.59 3.59; H21 -1.08 2.77 4.49; H22 -2.73 2.51 3.90; H23 -1.59 3.46 2.93; C24 -1.40 0.02 3.65; H25 -0.85 0.03 4.60; H26 -1.05 -0.83 3.06; H27 -2.46 -0.15 3.89; Si(s) -0.85 0.68 -1.58; Ni(s) 1.44 0.73 -1.54; Ni(s) 0.11 -1.60 -1.51; Si(s) -1.68 -1.38 0.07; Si(s) 1.88 -1.09 0.04; Ni(s) -0.45 2.34 0.15; Si(s) 5.19 2.79 0.09; Si(s) 1.83 2.50 0.08"}, "run_times": ["a search for a fragment's poses with the learned potential PET-MAD (147 atoms): 1,698 s on 16 vCPUs (AMD EPYC).", "relaxations with a learned potential, and not DFT (147 atoms): 52 s on one shared H100.", "rev-vdW-DF2 relaxation of a slab, 6 runs (120 to 147 atoms): 128 to 737 s each on 16 vCPUs (AMD EPYC, Intel Xeon).", "rev-vdW-DF2 single point on a slab, with a search for lower electronic states, 3 runs (120 to 147 atoms): 95 to 746 s each on 16 vCPUs (AMD EPYC, Intel Xeon).", "r²SCAN+rVV10 single point on a slab, with a search for lower electronic states, 2 runs (120 to 147 atoms): 472 to 562 s each on 16 vCPUs (Intel Xeon).", "optB88-vdW single point on a slab, with a search for lower electronic states, 2 runs (120 to 147 atoms): 124 to 311 s each on 16 vCPUs (AMD EPYC, Intel Xeon).", "RPBE single point on a slab, with a search for lower electronic states, 2 runs (120 to 147 atoms): 119 to 203 s each on 16 vCPUs (Intel Xeon).", "rev-vdW-DF2 force constants of an adsorbate by finite differences in the DFT code, 5 runs (147 atoms): 946 to 4,744 s each on 16 vCPUs (AMD EPYC, Intel Xeon)."]}